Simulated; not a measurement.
{"formula": "Cs2UO2(P2O7)", "space_group": "Pmmn", "property": "point defect", "of": {"defect": "O vacancy", "site": ["O", "8g", 0.1515, 0.5849, 0.1004]}, "method": {"name": "r²SCAN supercell at one k-point, searched from several starting structures in PBEsol, corrected for its size, and set against HSE06's band edges", "program": "VASP 6.6.1, with our DFT code for the band edges and the permittivity, and pydefect 0.10.1 for the correction", "known_error": "Seven anion vacancies' levels were 0.6 eV from measured ones on average; formation energies were 0.5 eV off for Schottky and Frenkel pairs, nearly all in halides, and a like calculation of neutral oxygen vacancies was 0.8 eV off."}, "notes": ["Charges from +2 to −2 were calculated, in a supercell of 112 atoms whose images lie 12.4 Å apart. There, at one mean-value k-point, away from Γ, VASP relaxed eleven defect structures with PBEsol, and then, with r²SCAN, the best at each charge that the defect held. A relaxation stops, often at its first step in the second functional, once it is predicted to gain under 4 meV more in the first or 8 meV in the second, and that gain is counted. One that runs out of steps may have up to 50 meV left. The size correction (after Kumagai and Oba) uses a static permittivity of 5.4 to 9.0 by axis. Of three sites it is on the one that is lowest at a charge of +2, by 0.67 and 2.60 eV in PBEsol. Its other charges were started only there, and on another site its levels may differ. Of the seven sites that O has, only three were calculated.", "The band edges are HSE06's, by our DFT code, 4.4 eV apart. Aligned by the mean electrostatic potential, HSE06's valence-band top lies 0.84 eV below r²SCAN's, and its conduction-band bottom 0.99 eV above r²SCAN's, whose gap is 2.52 eV with the supercell's settings. These values leave out spin–orbit coupling, which narrows the ground state's gap by 0.21 eV. Unless it is said below, a deep level stays put while those edges move, so its depth changes by that edge's shift.", "The remaining notes are on the crystal's structure and ground state.", "Where empty 5f levels set the gap, that in r²SCAN can be far narrower than a hybrid functional's, and we haven't tested it against measurement.", "With spin–orbit coupling a gap in r²SCAN is usually too narrow, so it needn't be nearer the real one than the gap without."], "caution": "Some of these results are doubtful; see the notes after them.", "structure": {"origin_choice": 2, "cell": {"a": 12.691, "b": 12.835, "c": 6.192}, "sites": [["Cs", "4e", 0.25, 0.0737, 0.4832], ["Cs", "4f", 0.5719, 0.25, 0.4926], ["U", "4c", 0, 0, 0], ["P", "4e", 0.25, 0.6328, 0.9938], ["P", "4f", 0.1313, 0.25, 0.9879], ["O", "2a", 0.25, 0.25, 0.0862], ["O", "2b", 0.25, 0.75, 0.0909], ["O", "4e", 0.25, 0.6331, 0.754], ["O", "4f", 0.1325, 0.25, 0.7483], ["O", "8g", 0.0453, 0.0118, 0.7274], ["O", "8g", 0.0811, 0.1535, 0.0942], ["O", "8g", 0.1515, 0.5849, 0.1004]], "relaxed_in": "r²SCAN", "starting_structure": "a calculated one from the Materials Project"}, "values": {"stable_charges": null, "transition_levels": null, "formation_energy_with_fermi_level_at_valence_band_top_eV": null, "formation_energy_with_fermi_level_in_mid_gap_eV": null}, "ground_state": {"method": "r²SCAN", "program": "our DFT code", "energy_above_hull_meV_per_atom": 0, "magnetic_order": "none"}, "notes_on_the_results": {"notes": ["The defect's levels aren't settled, since at a charge of +1 a run didn't finish or didn't settle.", "The study goes on without counting those runs of the defect, so none of the numbers below is settled. As the Fermi level rises through the gap, the defect's charge goes from +2 to +1, then 0, then −1. (+2/+1) lies 2.40 eV above the valence-band top and 1.96 eV below the conduction-band bottom: its electron traps itself on a single U (one with 6 O neighbours). That comes from the closed shell's own orbital, counted from the band edge, which avoids the self-interaction that spreads such a carrier. This level moves with that edge, so HSE06's shift is no part of its depth. (+1/0) isn't settled: it comes out 3.36 eV above the valence-band top and 1.00 eV below the conduction-band bottom, but would move towards the trapped electron's level by as much as that one is too deep. The crossing (+2/0) doesn't depend on that, and lies 2.88 eV above the valence-band top. (0/−1) lies 3.40 eV above the valence-band top and 0.96 eV below the conduction-band bottom.", "At a charge of +2, one O atom nearby moves 2.3 Å, into the empty site (so that the vacancy is then on that atom's site), and then has 1 P at 1.47 Å, while one other O atom moves 1.7 Å towards the site. At a charge of 0, its nearest P (at first 1.54 Å away) moves about 0.15 Å inwards. At a charge of −1, with one unpaired electron and 54% of the atoms' spin on three U, its nearest P (at first 1.54 Å away) moves about 0.15 Å inwards. At a charge of +1 the defect has the trapped electron. 100% of its orbital is on one U. The U's 6 bonds to O, of 1.80 to 2.41 Å, lengthen by between 0.03 and 0.10 Å. Farther out, one Cs at 4.51 Å moves most, by 0.28 Å inwards.", "Formation energy, not settled: 1.01 eV with the Fermi level in mid-gap (−3.35 eV at the valence-band top and 1.45 eV at the conduction-band bottom), under the conditions of growth that favour the defect most, with a chemical potential, counted from the element at 0 K, of −2.46 eV for O, in equilibrium with solid Cs₂U(PO₄)₂ (structure by analogy). Under the conditions that favour it least, it costs 1.36 eV more. Where the energy is below zero, the defect would form until it had moved the Fermi level.", "At a charge of +1 the defect can capture a hole from the valence-band top, which frees 2.40 eV. Its luminescence isn't settled, since its levels aren't, so these numbers are only for information. The atoms then move, by 5.1 amu^½ Å in mass-weighted distance, and give 0.84 eV to phonons, so the emission peaks at 1.56 eV. Of that relaxation, 0.32 eV is the correction for the cell's size, mostly for the ions' polarisation beyond it. The motion and its forces are only those within the cell. By the forces that set off that motion, the phonons' mean energy is 88 meV, and so the Huang–Rhys factor is 9.6. That makes the band 0.64 eV wide at half its height in the cold, and 0.66 eV at 300 K. The two states' parabolas cross 0.72 eV up, which is the classical barrier to capture without light. Any error in HSE06's gap passes into these energies.", "At a charge of +1 at least one starting structure didn't settle, or rearranged the whole cell, and is left out. Much of the conduction-band bottom lies on U, whose 5f levels r²SCAN misplaces, so the defect's levels are less sure than usual.", "At a charge of +2 the vacancy has moved from the site that is named to a neighbouring one, which may be of another kind. Only the nearest neighbours are listed, so longer bonds may be left out.", "The remaining notes are on the crystal's structure and ground state.", "The ground state's band edges weren't searched for again with spin–orbit coupling, so its gap with that may be too wide."]}, "run_times": {"this_property": ["Our DFT code, r²SCAN single point (56 atoms, 12 k-points): 32 s on 4 vCPUs (AMD EPYC).", "Our DFT code, HSE06 single point with band energies (56 atoms, 6 k-points, bands at 1 k-point): 3.2 min on 32 vCPUs (AMD EPYC).", "Our DFT code, r²SCAN single point with band energies (56 atoms, 45 k-points, bands at 4 k-points): 20 s on 16 vCPUs (AMD EPYC).", "Our DFT code, r²SCAN DFPT Γ-point phonons, permittivity and Born charges with their ground state (56 atoms, 24 k-points, 96-point k-mesh for the field's response in a reduced basis): 73 min on 32 vCPUs (AMD EPYC).", "pydefect, finite-size charge corrections, 14 runs: 2 to 5 s each on 4 vCPUs (AMD EPYC), summing to 37 s.", "Its runs, timed or not, include those on the perfect crystal, and any on an element, but not those behind its hull of competing phases."]}}